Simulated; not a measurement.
{"film": "amorphous In–Ga oxide (In:Ga = 1:5)", "defect": "one added O", "series": "Added O atoms in amorphous In–Ga oxide (In:Ga = 1:5), from site to site", "method": "Plane-wave PAW DFT in our DFT code, at the one k-point (¼, ¼, ¼) and at the film's own fixed lattice. r²SCAN found the structures, with the middle of a smooth cutoff at 330 eV in the searches and then at 540 eV. HSE06, DD-PBE0 and HISS are single points at those structures, at 510 eV. DD-PBE0 has 1/ε∞ = 0.298 of exact exchange, by the film's calculated ε∞, and HISS is a double range-separated hybrid. An even number of electrons was relaxed without spin, and then tested for a lower magnetic state in r²SCAN, but in the hybrids only at a peroxide's saddles with a narrow gap. \"HSE06, relaxed\" is no single point, but has each structure converged again in HSE06. At each charge DFT relaxed starting structures about the site. Where a first round of those gave a form of the wanted sort, with an even number of electrons, a learned potential proposed more. The lowest form of that sort was taken, which needn't be the lowest in the cell. Where hops were searched, it then settled, step by step, into any lower minimum that it reaches with its charge kept, either over less than 0.2 eV or, if that minimum is no hop away, by a way no higher than its lowest hop. The film wasn't annealed about it. At −2 the added O is an oxide ion like the rest, and is taken to be the one that is left over when all O are matched to the perfect film's sites by the least movement. At 0 two O are bonded, as a peroxide. The first starts lay within about 3.5 Å of the chosen O, and were followed wherever they relaxed to. The charge −1, which has one hole within 4.2 Å of the added O, was searched from their forms. A single hole counts as trapped if two atoms have at least 0.45 of its spin in r²SCAN, by Hirshfeld's moments. r²SCAN tends to spread a hole, and to distort the film too little about it. It may find none where a hybrid would, and the hybrids' single points may bind one too weakly. That, or a missed form, would make the correlation energy U too low. So a hole was also relaxed in HSE06 directly, with the metals pushed back from one O near the defect, and the spin set there. It began from r²SCAN's lowest minimum, or from the form with no hole, and r²SCAN's starts may include its result. In \"HSE06, relaxed\", levels and comparisons between sites take the lower of the two forms, unless that hole went over 4.2 Å away. Where it's over 0.1 eV the lower, those comparisons leave out the other methods' values that involve this charge, as a film's means always do. They leave out those values in every method where HSE06's hole didn't stay at the defect, and r²SCAN's lies over 0.2 eV above one that spread or went elsewhere. A formation energy has the Fermi level at the same method's conduction edge, counts O from ½O₂ at rest, and has Kumagai and Oba's correction for a charge's images. A level (q/q′) is the Fermi level at which those charges' lowest forms tie. Unless they say otherwise, levels are counted from the same method's conduction edge in the perfect cell, with its atoms at rest, so a positive one is in the band. The valence edge is that cell's highest filled level, and a level under it means that the holes would rather be in the band. Two charges' forms may lie at different places, and what is calculated from both then includes the energy of that move. The edges are from a 2×2×2 mesh through Γ. Electrons that spread over more than a quarter of the atoms are the band's, and give no value. Atoms' charges and spins, lengths and harmonic wavenumbers are r²SCAN's, the last with all but the defect's own atoms held. A free energy adds the ideal gases, those atoms' modes and an O₂'s spin states, less the chosen O's three modes for each O of the film that those atoms include or replace, and no other change in the film's vibrations or edges. To see whether the glass itself had relaxed, each of r²SCAN's forms was undone and relaxed, which can miss a gain. A form one hop away wasn't, and may include one. It's the end of a hop that was recorded, and others may end lower. In, Ga and Zn count as bonded to O, F or N within 2.65, 2.35 and 2.5 Å, and to Cl within 0.35 more. Two anions are bonded within 2.1 Å, or 2.3 with Cl. A metal's count of O leaves out an added O₂. Its bond to O is broken or made if it passes that length by 0.15 Å on both sides. Coordinates are in Å from the middle of the defect's anions, or from the O that has most of a lone hole, as are a form's distances to the chosen site and to other forms. The film's change leaves out any atom that is added or taken out, with its bonds.", "film's_making": "The film is modelled by 8 cubic, periodic and stoichiometric cells of 180 atoms, with no surface and no hydrogen of their own. A learned potential cooled each from a melt, at 10 K/ps from 1,900 to 700 K, at no pressure. r²SCAN relaxed the cells to zero pressure, though a cube keeps a shear stress of about 1 GPa, and aged them: it put a vacancy (neutral, and +2) or a proton at each O, or a hydride beside each metal atom, relaxed, undid that and relaxed again, and kept any form that was over 0.04 eV lower with no O–O or metal–metal bond. A wider search can still find lower ones. A sputtered or ALD film isn't made so, and its structure may differ.", "known_errors": "At 30 sites of ten such defects in three compositions, r²SCAN's search was repeated with up to twice the starts and other random shakes. Of their 55 forms, 51 kept their energy within 0.05 eV. The other four differed by 0.3 to 0.5 eV (20 to 35% of r²SCAN's mean gap), two each way, so a search can miss a lower form. In cells four times as large, relaxed again in r²SCAN at the lower cutoff and with no new search, 55 formation energies moved by 0.13 eV, and 39 levels by 0.12 (root mean squares; both about 9% of that gap). Those of charged added O, of two holes and of two trapped electrons moved by up to 0.5. At the same structures, 16 r²SCAN levels differed in VASP by 0.04 eV, and 47 formation energies by 0.08 (root mean squares; 3 and 6% of that gap). From each method's conduction edge, 27 two-electron levels of added O, and of N, F or Cl in an O's place, lay on average 0.60 eV higher in r²SCAN than in the RPA with G₀W₀'s edge, and 0.42 higher in HSE06 (20 and 14% of G₀W₀'s gap). DD-PBE0's and HISS's differed from the RPA's by 2 and 4% of it (root mean squares).", "lab_check": "No energy or level of this defect in an amorphous film was compared with a measurement, so those and their trends with composition are unchecked. We found no sound measured energy of a peroxide of In, Ga or Zn. In crystals, the enthalpies of making Li₂O₂, SrO₂ and BaO₂ from their metals' oxides and O₂ were compared with measured ones, at 298 K and with r²SCAN's harmonic modes. HSE06's were too high by 0.29 eV for each added O (a root mean square; 49% of their size), which misses our bar of 0.2 eV, DD-PBE0's by 49%, HISS's by 41% and r²SCAN's by 27%. HSE06's changes between metals were off by 17% of the measured changes, within our bar of 50%. HSE06's gap of amorphous InGaZnO₄ is 21% under measured ones, and DD-PBE0's and HISS's are 8 to 9% over.", "cell": {"atoms": "In12 Ga60 O108", "side_Å": 13.06, "film's_density_g/cm³": 5.5}, "site": "cell 3, site 161, an O that was chosen at random, apart from its cell's others", "cell's_gap_eV": {"r²SCAN": 2.07, "HSE06": 3.22, "DD-PBE0": 4.42, "HISS": 4.27, "HSE06, relaxed": 3.26}, "calculated_static_permittivity_in_the_correction": 11.8, "charges": [{"charge": "0", "starting_structures": "57", "it_is": "a peroxide ion", "bonds": ["O–O at 1.495 Å"], "its_anions": [{"atom": "O", "its_metals_(and_how_many_O_each_has)": "Ga at 1.91 Å (4 O), Ga at 2.04 Å (5 O)", "Bader_charge_e": -0.76}, {"atom": "O", "its_metals_(and_how_many_O_each_has)": "Ga at 2.08 Å (5 O), Ga at 2.21 Å (5 O)", "Bader_charge_e": -0.68}], "from_the_chosen_site_Å": 3.1, "film's_change": {"furthest_move": "Ga by 0.71 Å", "move_over_0.5_Å": "1 Ga and 1 O", "bonds_broken": "2 Ga–O", "bonds_made": "3 Ga–O"}, "atoms_within_3.5_Å_xyz": "O -0.44 -0.52 0.30; O 0.44 0.52 -0.30; Ga -1.67 0.75 1.03; Ga 2.32 0.37 0.56; Ga 0.27 -1.61 1.88; Ga -0.73 1.64 -1.81; O 1.49 -0.12 2.19; O -2.04 1.86 -0.39; Ga -0.93 -1.69 -2.22; O -1.43 0.06 -2.58; O 0.63 -2.45 -1.76; O 2.95 -0.77 -0.80; O -1.15 1.19 2.70; O -2.98 -0.59 1.09; O 1.54 -2.73 1.09; O 0.88 2.57 -2.02; O -1.34 -2.82 1.51", "its_own_atoms'_wavenumbers_cm⁻¹": [856, 532, 436, 338, 286, 203], "formation_energy_eV": {"r²SCAN": 0.46, "HSE06": 0.69, "DD-PBE0": 0.69, "HISS": 0.7, "HSE06, relaxed": 0.69}, "to_add_for_a_free_energy_eV": {"against": "0.2 bar of O₂"}}, {"charge": "−1", "starting_structures": "8", "its_anions": [{"atom": "O", "its_metals_(and_how_many_O_each_has)": "Ga at 2.06 Å (5 O), Ga at 2.06 Å (5 O), Ga at 2.20 Å (5 O)", "Bader_charge_e": -0.9, "spin": 0.67}], "atoms_with_at_least_0.1_of_the_hole's_spin": [{"atom": "O", "its_metals_(and_how_many_O_each_has)": "Ga at 2.06 Å (5 O), Ga at 2.06 Å (5 O), Ga at 2.20 Å (5 O)", "Bader_charge_e": -0.9, "spin": 0.67, "is_the_defect's_own_atom": true}, {"atom": "O", "its_metals_(and_how_many_O_each_has)": "Ga at 1.85 Å (4 O), Ga at 1.92 Å (5 O), Ga at 2.06 Å (5 O)", "Bader_charge_e": -1.2, "spin": 0.21, "from_the_first_Å": 2.29, "is_the_defect's_own_atom": false}], "from_the_chosen_site_Å": 3.02, "film's_change": {"furthest_move": "O by 0.91 Å", "move_over_0.5_Å": "4 O and 1 Ga", "bonds_broken": "1 In–O and 2 Ga–O", "bonds_made": "1 In–O and 4 Ga–O"}, "atoms_within_3.5_Å_xyz": "O 0.00 0.00 0.00; Ga 1.89 -0.37 0.73; Ga -1.72 -0.10 1.13; Ga -1.14 0.85 -1.67; O -1.06 -1.87 0.80; O -2.40 1.03 -0.23; O 0.48 1.76 -1.92; O 2.42 1.37 0.38; O 1.16 -0.89 2.41; O 2.48 -1.56 -0.61; O -1.79 -0.77 -2.43; Ga 2.24 1.74 -1.40; O -1.38 0.45 2.85; Ga 0.06 -2.40 2.17", "formation_energy_eV": {"r²SCAN": -0.31, "HSE06": -0.17, "DD-PBE0": -0.69, "HISS": -0.6, "HSE06, relaxed": -0.2}, "of_which_the_images'_correction_in_r²SCAN_eV": 0.08, "the_hole_as_it_relaxed_in_HSE06_directly,_with_that_method's_lengths_and_spins": {"its_anions": [{"atom": "O", "its_metals_(and_how_many_O_each_has)": "Ga at 2.08 Å (5 O), Ga at 2.09 Å (5 O), Ga at 2.25 Å (5 O)", "spin": 0.77}], "atoms_with_at_least_0.1_of_the_hole's_spin": [{"atom": "O", "its_metals_(and_how_many_O_each_has)": "Ga at 2.08 Å (5 O), Ga at 2.09 Å (5 O), Ga at 2.25 Å (5 O)", "spin": 0.77, "is_the_defect's_own_atom": true}, {"atom": "O", "its_metals_(and_how_many_O_each_has)": "Ga at 1.84 Å (4 O), Ga at 1.90 Å (5 O), Ga at 2.04 Å (5 O)", "spin": 0.15, "from_the_first_Å": 2.3, "is_the_defect's_own_atom": false}], "from_the_chosen_site_Å": 3.01, "from_the_other_charges'_forms_Å": {"0": 0.9, "−2": 0.2}, "film's_change": {"furthest_move": "O by 0.93 Å", "move_over_0.5_Å": "4 O and 1 Ga", "bonds_broken": "1 In–O and 3 Ga–O", "bonds_made": "1 In–O and 4 Ga–O"}, "formation_energy_eV": {"HSE06, relaxed": -0.2}}}, {"charge": "−2", "starting_structures": "48", "it_is": "an oxide ion", "its_anions": [{"atom": "O", "its_metals_(and_how_many_O_each_has)": "Ga at 1.89 Å (5 O), Ga at 1.94 Å (5 O), Ga at 1.97 Å (5 O)", "Bader_charge_e": -1.33}], "from_the_chosen_site_Å": 3.14, "film's_change": {"furthest_move": "O by 0.94 Å", "move_over_0.5_Å": "5 O and 2 Ga", "bonds_broken": "1 In–O and 2 Ga–O", "bonds_made": "1 In–O and 6 Ga–O"}, "atoms_within_3.5_Å_xyz": "O 0.00 0.00 0.00; Ga 1.74 -0.45 0.60; Ga -1.57 -0.32 1.08; Ga -0.98 0.71 -1.55; O -2.37 0.87 -0.20; O -1.06 -2.18 0.92; O 0.62 1.66 -2.00; O 2.56 1.21 0.37; O 1.25 -1.06 2.37; O 2.49 -1.67 -0.62; O -1.71 -0.90 -2.39; O -1.31 0.26 2.84; Ga 2.34 1.63 -1.40; Ga 0.14 -2.59 2.20", "its_own_atoms'_wavenumbers_cm⁻¹": [619, 511, 268], "highest_filled_Kohn–Sham_level,_where_it's_over_the_valence_edge_and_lies_at_the_defect,_from_the_conduction_edge_eV": {"r²SCAN": -1.42, "HSE06": -2.52, "DD-PBE0": -3.7, "HISS": -3.5, "HSE06, relaxed": -2.56}, "formation_energy_eV": {"r²SCAN": -1.52, "HSE06": -1.74, "DD-PBE0": -2.74, "HISS": -2.56, "HSE06, relaxed": -1.79}, "of_which_the_images'_correction_in_r²SCAN_eV": 0.38, "to_add_for_a_free_energy_eV": {"against": "0.2 bar of O₂"}}], "between_the_charges'_forms_in_r²SCAN_Å": {"0 and −1": 0.9, "0 and −2": 1.0, "−1 and −2": 0.2}, "levels_from_the_conduction_edge_eV": {"(0/−2)": {"r²SCAN": -0.99, "HSE06": -1.21, "DD-PBE0": -1.72, "HISS": -1.63, "HSE06, relaxed": -1.24}, "(0/−1)": {"r²SCAN": -0.78, "HSE06": -0.86, "DD-PBE0": -1.38, "HISS": -1.31, "HSE06, relaxed": -0.89}, "(−1/−2)": {"r²SCAN": -1.21, "HSE06": -1.56, "DD-PBE0": -2.05, "HISS": -1.96, "HSE06, relaxed": -1.59}}, "those_levels_over_the_valence_edge_eV": {"(0/−2)": {"r²SCAN": 1.08, "HSE06": 2.0, "DD-PBE0": 2.7, "HISS": 2.63, "HSE06, relaxed": 2.02}, "(0/−1)": {"r²SCAN": 1.3, "HSE06": 2.36, "DD-PBE0": 3.04, "HISS": 2.96, "HSE06, relaxed": 2.37}, "(−1/−2)": {"r²SCAN": 0.86, "HSE06": 1.65, "DD-PBE0": 2.37, "HISS": 2.31, "HSE06, relaxed": 1.67}}, "correlation_energy_U,_the_second_electron's_level_less_the_first's_eV": {"r²SCAN": -0.43, "HSE06": -0.7, "DD-PBE0": -0.68, "HISS": -0.65, "HSE06, relaxed": -0.7}, "stablest_of_these_charges_at_the_conduction_edge,_before_any_hop": {"r²SCAN": "−2", "HSE06": "−2", "DD-PBE0": "−2", "HISS": "−2", "HSE06, relaxed": "−2"}, "those_methods_agree_on_it": true, "notes": ["At charge 0, the film doesn't go back once the defect is undone, but in r²SCAN stays 0.09 eV over where it began.", "At charge −1, the film doesn't go back once the defect is undone, but in r²SCAN stays 0.07 eV over where it began.", "At charge −2, the film doesn't go back once the defect is undone, but in r²SCAN stays 0.07 eV over where it began."], "note_on_the_runs": "A run of rough relaxations has up to four, with the time of all and the steps of the longest.", "run_times": ["rough r²SCAN relaxations of a search, in our DFT code, 43 runs (180 to 181 atoms): 92 to 1,485 s each on 4 vCPUs (AMD EPYC, Intel Xeon).", "relaxations with a learned potential, and not DFT, 2 runs (181 atoms): 5 to 7 s each on one shared H100.", "r²SCAN relaxation and single point, in our DFT code, 7 runs (180 to 181 atoms): 192 to 533 s each on 8 vCPUs (AMD EPYC, Intel Xeon).", "single points in HSE06, DD-PBE0, HISS, with the search for lower states, in our DFT code, 4 runs (180 to 181 atoms): 40 to 96 s each on one H100.", "HSE06 relaxation and single point, in our DFT code, 5 runs (180 to 181 atoms): 23 to 60 s each on one H100.", "r²SCAN force constants by finite differences, in our DFT code, 3 runs (180 to 181 atoms): 407 to 749 s each on 8 vCPUs (AMD EPYC, Intel Xeon).", "the molecule O₂ in each method, in our DFT code (2 atoms): 52 s on one H200.", "single points in r²SCAN, HSE06, DD-PBE0, HISS, with the search for lower states, in our DFT code (180 atoms): 137 s on one H100.", "single points in HSE06, with the search for lower states, in our DFT code (180 atoms): 44 s on one H100."]}